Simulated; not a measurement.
{"fragment": "HF", "formula": "HF", "covered_by": "C*, 13 in the cell, or 11.6 a nm²", "face": "Mo(110)", "about": "Part of a network of reactions for the thermal atomic layer deposition of Mo on itself. The slab was cut from the crystal at rev-vdW-DF2's lattice (a = 3.149 Å), and is 6.7 Å thick, with its lowest 50% of atoms held. In rev-vdW-DF2's tests of this slab with Cl, CO and an adatom, a finer k-mesh than the energies' moved an energy of adsorption by up to 0.03 eV (1.5%), a wider cell (where the site was the same) by 0.02 eV (0.8%), and more held layers by 0.02 eV (0.9%), where the percentages are of those energies' mean size. ", "method": "Plane-wave PAW DFT in our DFT code. rev-vdW-DF2 made the structures and vibrations, from starts that learned potentials proposed, and r²SCAN+rVV10, optB88-vdW and RPBE are single points on those structures. optB88-vdW is close kin to rev-vdW-DF2, so their agreement shows little. RPBE has no dispersion, so it binds large fragments too weakly, to the slab and to each other. A star marks what is adsorbed. Energies are electronic, with no zero-point energy unless they say so. PET-MAD ran with D3 dispersion. The slab is Mo64, with its lowest 32 atoms held, in a cell of 1.12 nm² by 22.5 Å, with a dipole correction. Its k-mesh is 2×2 shifted for structures and 3×3 for energies, which are extrapolated from a Gaussian smearing of 0.2 eV. Each energy had a search for lower electronic states. rev-vdW-DF2's also tested for a magnet, and the other methods have spin only where it found one. In a bond or a structure the slab's atoms are marked (s) and the layer's (l), and z is from the slab's highest atom under the layer alone. Atoms count as bonded within 1.22 times the sum of their covalent radii plus 0.1 Å, and hollows of different stacking aren't told apart. Wavenumbers are with the slab held still, so by the reduced mass the stretch of a bond to one of its atoms is too low, by up to about half where that atom is much the lighter. The layer is held still too, so the stretch of a heavy atom's bond to one of its light atoms can be several times too low. The layer's copies are spectators, and whatever the equation names is added to them. Every structure has that same count, which stay whole on the slab but are arranged anew, and its energy is taken against the layer alone, as its own search arranged it, which needn't be the lowest way. What is added can squeeze the spectators into the rest of a small cell, which can cost more than on a wide face at this coverage. Only a metal atom that is added, bare or in a complex, may bond to spectators, and not if one of its ligands is their like. Any other bond to one counts as another species, and so as another step. Whether such a layer would form, or last at a process's temperature, isn't tested here.", "the_layer_alone_in_rev-vdW-DF2": {"copies_by_their_bonds": {"C to 5 Mo": 7, "C to 3 Mo": 3, "C to 4 Mo": 2, "C to 6 Mo": 1}, "copies_under_a_slab_atom": 6, "it_rebuilds_the_face": "It moves atoms of the slab by up to about 1.6 Å."}, "known_errors": ["Against 9 binding energies of H, O and small molecules on Ru, Rh and Ir, derived from measurements, the mean absolute error was 0.33 eV (29% of the mean size) in rev-vdW-DF2, 0.49 (43%) in r²SCAN+rVV10, 0.33 (29%) in optB88-vdW and 0.29 (25%) in RPBE. In rev-vdW-DF2, all of them were too strong. RPBE's error is mostly that of NH₃ and two alkanes, which it binds too weakly or not at all. In rev-vdW-DF2, 7 differences between them of over 0.2 eV (0.61 on average) were 25% off, and 100% had the right sign. So rev-vdW-DF2 missed our pass mark (0.2 eV and 25%, with differences under 50% off and 85% right in sign). Trends between faces are barely tested. No measured case had a halogen, a precursor or a large ligand, or was on Mo or a compound.", "That check is of clean faces. Among spectators only two values were checked, water's binding among O on Ru and CO's barrier to burning among O on Rh (with 0.44 of a layer, against the measured 0.5), and the mean absolute error was 0.18 eV (20% of the mean size) in rev-vdW-DF2, 0.33 (37%) in r²SCAN+rVV10, 0.18 (21%) in optB88-vdW and 0.27 (30%) in RPBE. These are too few for a pass.", "A lower arrangement may exist. A fragment that is no step's reactant has seldom had such a start.", "Of 161 random states and tops on covered faces, a search twice as long from another seed found one lower by over 0.1 eV for 29 (18%), by 1.12 eV at most, and only a higher one for 25. It found one for 1 of the 2 that had none.", "In 14 random cases with no spin in the narrower cells, VASP's r²SCAN+rVV10 gave the saddles' heights over their two ends within 0.008 eV of this program's on average (1.0% of their mean size), and 0.04 eV at worst."], "search": "The learned potential PET-MAD relaxed 56 starts, and then 32 changes to the lowest. Some were set aside, as it broke up (8 starts); two spectators came within bonding distance (6 starts); it bonded to a spectator (5 starts). Another learned potential relaxed the lowest again. DFT relaxed 5 of the proposed structures.", "reaction": "HF(g) → HF*", "its_energy_eV": {"covered": {"rev-vdW-DF2": -0.55, "r²SCAN+rVV10": -0.66, "optB88-vdW": -0.55, "RPBE": -0.3, "range": "0.36 eV, 70% of their mean size (0.11 eV without RPBE)", "signs": "agree"}, "clean": {"rev-vdW-DF2": -0.32, "r²SCAN+rVV10": -0.41, "optB88-vdW": -0.32, "RPBE": -0.05}}, "rise_from_the_clean_face_eV": {"rev-vdW-DF2": -0.23, "r²SCAN+rVV10": -0.25, "optB88-vdW": -0.23, "RPBE": -0.25, "range": "0.02 eV, 8% of their mean size (0.02 eV without RPBE)", "signs": "agree"}, "in_rev-vdW-DF2": {"bonded": "F to 1 Mo", "bonded_on_the_clean_face": "F to 1 Mo", "bonds_to_the_slab_Å": {"F1–Mo(s)": [2.36]}, "own_bonds_Å": {"F1–H2": 0.99}, "bader_charge_e": -0.06, "bader_charges_e": {"F1": -0.72, "H2": 0.66}, "work_function_eV": {"the_layer_alone": 4.82, "with_it": 4.92}, "wavenumbers_cm-1": "49 118 191 603 676 2898", "to_the_nearest_spectators_Å": ["H2–C(l) 1.88", "F1–C(l) 3.65", "F1–C(l) 4.03"], "structure_Å": "F1 0.00 0.00 2.26; H2 0.34 -0.67 1.62; Mo(s) -0.63 0.84 0.15; C(l) 0.33 -0.89 -0.25; C(l) -2.22 2.07 0.25; C(l) 0.29 1.61 -1.42"}, "doubts": ["Some of these results are doubtful; see the notes after them."], "notes_on_the_results": {"doubts": ["HF*, with the layer, moves an atom of the slab by about 1.8 Å, so it doesn't simply lie on the face as that was cut.", "In rev-vdW-DF2 4 of 5 starts of HF* didn't stay as they were. The lowest of those became F* + H*, 1.86 eV below the given state, which may be short-lived."]}, "run_times": ["a search for a fragment's layers with the learned potential PET-MAD (82 atoms): 2,179 s on 16 vCPUs (AMD EPYC).", "anneals by molecular dynamics, and relaxations with a learned potential, and not DFT (77 atoms): 88 s on one shared H100.", "relaxations with a learned potential, and not DFT, 2 runs (77 to 79 atoms): 2 s each on one shared H100.", "rev-vdW-DF2 relaxation of a slab in our DFT code, 10 runs (77 to 79 atoms): 50 to 1,786 s each on 16 vCPUs (AMD EPYC, Intel Xeon).", "rev-vdW-DF2 single point on a slab in our DFT code, with a search for lower electronic states, 5 runs (77 to 79 atoms): 27 to 853 s each on 16 vCPUs (AMD EPYC, Intel Xeon).", "a search for a fragment's poses with the learned potential PET-MAD (66 atoms): 83 s on 16 vCPUs (AMD EPYC).", "a search for a fragment's poses among spectators with the learned potential PET-MAD (79 atoms): 370 s on 16 vCPUs (AMD EPYC).", "r²SCAN+rVV10 single point on a slab in our DFT code, with a search for lower electronic states, 3 runs (77 to 79 atoms): 110 to 626 s each on 16 vCPUs (AMD EPYC, Intel Xeon).", "optB88-vdW single point on a slab in our DFT code, with a search for lower electronic states, 3 runs (77 to 79 atoms): 45 to 154 s each on 16 vCPUs (AMD EPYC, Intel Xeon).", "RPBE single point on a slab in our DFT code, with a search for lower electronic states, 3 runs (77 to 79 atoms): 33 to 76 s each on 16 vCPUs (AMD EPYC, Intel Xeon).", "rev-vdW-DF2 force constants of an adsorbate by finite differences in our DFT code (79 atoms): 278 s on 16 vCPUs (Intel Xeon)."]}